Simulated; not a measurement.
{"material": "amorphous Ga₀.₆Si₀.₄O₁.₄₆N₀.₁₆ on 4H-SiC", "family": "amorphous insulators on GaN and silicon carbide", "design": {"channel": "4H-SiC", "host": "Ga", "guest": "Si", "share": 0.4, "nitrogen": 0.1}, "what": "one periodic stack of amorphous Ga₀.₆Si₀.₄O₁.₄₆N₀.₁₆ and 4H-SiC(0001), with two interfaces", "formula": "Ga26C120H24N8O73Si137", "method": "Quenched from the melt with the learned potential PET-MAD, and partly relaxed in r²SCAN with the channel's inner planes held. The barriers use this stack's line-up, HSE06 edges for the channel, and dielectric-dependent PBE0 edges for the vibrating glass. The channel is two mirrored halves, whose backs are capped with hydrogen and face each other across a gap.", "check_against_measurements": {"summary": "Barriers for holes were compared with 18 photoemission values from three groups, mostly of simple oxides on GaN. A change of insulator within one group's values was 0.63 eV off, against 1.03 eV for predicting no change, but among the metal oxides alone it was hardly better than predicting no change. Barriers for electrons failed the same check (1.6 eV off, no better than no change), and oxynitrides, the interface's own dipole and the other properties are unchecked.", "properties": {"barrier for holes": {"bar": "missed, with an error in a change of 0.63 eV, where 0.5 was allowed and predicting no change gives 1.03", "least_change_taken_as_resolved": "0.65 eV"}}, "failed": {"barrier for electrons": "an error in a change of 1.63 eV, against a bar of 0.50 and 1.60 for predicting no change"}}, "known_limit": "Against 12 measured cases on GaN and SiC, ten of this method's conduction edges were within about 0.8 eV, as often high as low. MgO's was about 3 eV too low, and that of an oxide of Al and Ti 1.5 eV too high. So a change in the barrier for electrons between insulators was no better than predicting none.", "caveats": ["By our own rule, a cell is partly crystallised if its cations' strongest Bragg peak is over half a perfect crystal's. Glassy ones have 0.15 to 0.4 of it, and some lie between.", "The hybrid's gaps of these glasses can miss those of real films by about 2 eV either way. Silica's is 9.9 eV against a measured 8.9 (Afanas'ev and Stesmans, 2000), and MgO's barriers on GaN are 2.3 eV for holes and 0.1 for electrons, against a measured 1.2 and 2.8 (Supardan and colleagues, 2019)."], "quench_ps": 14.1, "partly_crystallised": false, "strongest_bragg_peak_of_the_cations": 0.5, "barriers_ev": {"electrons": 0.942, "holes": 1.633}, "r2scan_gap_at_one_k_point_ev": 2.446, "largest_force_left_ev_angstrom": 0.189, "structure_from_learned_potential": {"lattice_angstrom": [[9.228, 5.328, 0.0], [-9.228, 5.328, 0.0], [0.0, 0.0, 45.775]], "sites_fractional": [["Si", 0.9988, 0.5015, 0.5974], ["Si", 0.1653, 0.8414, 0.5977], ["Si", 0.9927, 0.9904, 0.599], ["Si", 0.1696, 0.3365, 0.5988], ["Si", 0.3318, 0.6689, 0.5977], ["Si", 0.3402, 0.1716, 0.5995], ["Si", 0.4998, 0.4998, 0.5976], ["Si", 0.6649, 0.8366, 0.6], ["Si", 0.497, 0.9972, 0.5997], ["Si", 0.6663, 0.3348, 0.5968], ["Si", 0.8333, 0.6601, 0.5985], ["Si", 0.835, 0.1683, 0.5987], ["C", 0.1652, 0.6707, 0.5852], ["C", 0.3351, 0.0029, 0.5847], ["C", 0.1647, 0.1639, 0.5873], ["C", 0.3336, 0.5015, 0.5847], ["C", 0.4997, 0.8337, 0.5848], ["C", 0.5005, 0.3356, 0.5831], ["C", 0.6684, 0.6692, 0.5866], ["C", 0.8323, 0.0002, 0.5853], ["C", 0.6659, 0.1652, 0.5859], ["C", 0.8332, 0.4982, 0.5834], ["C", 0.9954, 0.8293, 0.5839], ["C", 0.002, 0.3351, 0.5851], ["Si", 0.1664, 0.6677, 0.5437], ["Si", 0.334, 0.0007, 0.5437], ["Si", 0.1661, 0.1658, 0.5446], ["Si", 0.3333, 0.5, 0.5435], ["Si", 0.5002, 0.8337, 0.5438], ["Si", 0.4997, 0.3334, 0.543], ["Si", 0.6672, 0.6675, 0.5442], ["Si", 0.833, 0.9998, 0.5439], ["Si", 0.6661, 0.1659, 0.544], ["Si", 0.8332, 0.4999, 0.5429], ["Si", 0.999, 0.8325, 0.5433], ["Si", 0.0002, 0.3335, 0.5437], ["C", 0.1667, 0.5, 0.53], ["C", 0.3333, 0.8333, 0.53], ["C", 0.1667, 1.0, 0.53], ["C", 0.3333, 0.3333, 0.53], ["C", 0.5, 0.6667, 0.53], ["C", 0.5, 0.1667, 0.53], ["C", 0.6667, 0.5, 0.53], ["C", 0.8333, 0.8333, 0.53], ["C", 0.6667, 1.0, 0.53], ["C", 0.8333, 0.3333, 0.53], ["C", 0.0, 0.6667, 0.53], ["C", 0.0, 0.1667, 0.53], ["Si", 0.1667, 0.5, 0.4887], ["Si", 0.3333, 0.8333, 0.4887], ["Si", 0.1667, 1.0, 0.4887], ["Si", 0.3333, 0.3333, 0.4887], ["Si", 0.5, 0.6667, 0.4887], ["Si", 0.5, 0.1667, 0.4887], ["Si", 0.6667, 0.5, 0.4887], ["Si", 0.8333, 0.8333, 0.4887], ["Si", 0.6667, 1.0, 0.4887], ["Si", 0.8333, 0.3333, 0.4887], ["Si", 0.0, 0.6667, 0.4887], ["Si", 0.0, 0.1667, 0.4887], ["C", 0.1667, 0.6667, 0.4749], ["C", 0.3333, 0.0, 0.4749], ["C", 0.1667, 0.1667, 0.4749], ["C", 0.3333, 0.5, 0.4749], ["C", 0.5, 0.8333, 0.4749], ["C", 0.5, 0.3333, 0.4749], ["C", 0.6667, 0.6667, 0.4749], ["C", 0.8333, 0.0, 0.4749], ["C", 0.6667, 0.1667, 0.4749], ["C", 0.8333, 0.5, 0.4749], ["C", 0.0, 0.8333, 0.4749], ["C", 0.0, 0.3333, 0.4749], ["Si", 0.1667, 0.6667, 0.4336], ["Si", 0.3333, 0.0, 0.4336], ["Si", 0.1667, 0.1667, 0.4336], ["Si", 0.3333, 0.5, 0.4336], ["Si", 0.5, 0.8333, 0.4336], ["Si", 0.5, 0.3333, 0.4336], ["Si", 0.6667, 0.6667, 0.4336], ["Si", 0.8333, 0.0, 0.4336], ["Si", 0.6667, 0.1667, 0.4336], ["Si", 0.8333, 0.5, 0.4336], ["Si", 0.0, 0.8333, 0.4336], ["Si", 0.0, 0.3333, 0.4336], ["C", 1.0, 0.5, 0.42], ["C", 0.1667, 0.8333, 0.42], ["C", 0.0, 0.0, 0.42], ["C", 0.1667, 0.3333, 0.42], ["C", 0.3333, 0.6667, 0.42], ["C", 0.3333, 0.1667, 0.42], ["C", 0.5, 0.5, 0.42], ["C", 0.6667, 0.8333, 0.42], ["C", 0.5, 1.0, 0.42], ["C", 0.6667, 0.3333, 0.42], ["C", 0.8333, 0.6667, 0.42], ["C", 0.8333, 0.1667, 0.42], ["Si", 1.0, 0.5, 0.3787], ["Si", 0.1667, 0.8333, 0.3787], ["Si", 0.0, 0.0, 0.3787], ["Si", 0.1667, 0.3333, 0.3787], ["Si", 0.3333, 0.6667, 0.3787], ["Si", 0.3333, 0.1667, 0.3787], ["Si", 0.5, 0.5, 0.3787], ["Si", 0.6667, 0.8333, 0.3787], ["Si", 0.5, 1.0, 0.3787], ["Si", 0.6667, 0.3333, 0.3787], ["Si", 0.8333, 0.6667, 0.3787], ["Si", 0.8333, 0.1667, 0.3787], ["C", 0.1667, 0.6667, 0.3649], ["C", 0.3333, 0.0, 0.3649], ["C", 0.1667, 0.1667, 0.3649], ["C", 0.3333, 0.5, 0.3649], ["C", 0.5, 0.8333, 0.3649], ["C", 0.5, 0.3333, 0.3649], ["C", 0.6667, 0.6667, 0.3649], ["C", 0.8333, 0.0, 0.3649], ["C", 0.6667, 0.1667, 0.3649], ["C", 0.8333, 0.5, 0.3649], ["C", 0.0, 0.8333, 0.3649], ["C", 0.0, 0.3333, 0.3649], ["H", 0.1667, 0.6667, 0.3415], ["H", 0.3333, 0.0, 0.3415], ["H", 0.1667, 0.1667, 0.3415], ["H", 0.3333, 0.5, 0.3415], ["H", 0.5, 0.8333, 0.3415], ["H", 0.5, 0.3333, 0.3415], ["H", 0.6667, 0.6667, 0.3415], ["H", 0.8333, 0.0, 0.3415], ["H", 0.6667, 0.1667, 0.3415], ["H", 0.8333, 0.5, 0.3415], ["H", 0.0, 0.8333, 0.3415], ["H", 0.0, 0.3333, 0.3415], ["Si", 0.9949, 0.5039, 0.9989], ["Si", 0.1628, 0.8311, 0.9984], ["Si", 0.9999, 0.0001, 0.0017], ["Si", 0.1629, 0.333, 0.0022], ["Si", 0.3291, 0.6697, 0.9987], ["Si", 0.3292, 0.1692, 0.0011], ["Si", 0.4962, 0.5005, 0.9992], ["Si", 0.6645, 0.8357, 0.9976], ["Si", 0.4945, 0.0043, 0.9996], ["Si", 0.6682, 0.3407, 0.9997], ["Si", 0.8334, 0.6705, 0.9999], ["Si", 0.8292, 0.163, 0.0011], ["C", 0.1633, 0.6668, 0.0135], ["C", 0.328, 0.0012, 0.0134], ["C", 0.1647, 0.1686, 0.0155], ["C", 0.3305, 0.5018, 0.0129], ["C", 0.4982, 0.8369, 0.0125], ["C", 0.4981, 0.3347, 0.0132], ["C", 0.6629, 0.6685, 0.0125], ["C", 0.8308, 0.9985, 0.0137], ["C", 0.6651, 0.1698, 0.0129], ["C", 0.8317, 0.5034, 0.0143], ["C", 0.9998, 0.8348, 0.014], ["C", 0.9957, 0.3343, 0.0131], ["Si", 0.166, 0.6668, 0.0546], ["Si", 0.332, 0.9997, 0.0548], ["Si", 0.1665, 0.1668, 0.056], ["Si", 0.3332, 0.5008, 0.0548], ["Si", 0.4997, 0.8339, 0.0542], ["Si", 0.5, 0.3338, 0.0549], ["Si", 0.6659, 0.6672, 0.0543], ["Si", 0.8323, 0.999, 0.0551], ["Si", 0.6664, 0.1672, 0.0548], ["Si", 0.8334, 0.5008, 0.055], ["Si", 0.0002, 0.8332, 0.055], ["Si", 0.9992, 0.3338, 0.055], ["C", 0.1667, 0.5, 0.0686], ["C", 0.3333, 0.8333, 0.0686], ["C", 0.1667, 1.0, 0.0686], ["C", 0.3333, 0.3333, 0.0686], ["C", 0.5, 0.6667, 0.0686], ["C", 0.5, 0.1667, 0.0686], ["C", 0.6667, 0.5, 0.0686], ["C", 0.8333, 0.8333, 0.0686], ["C", 0.6667, 1.0, 0.0686], ["C", 0.8333, 0.3333, 0.0686], ["C", 0.0, 0.6667, 0.0686], ["C", 0.0, 0.1667, 0.0686], ["Si", 0.1667, 0.5, 0.11], ["Si", 0.3333, 0.8333, 0.11], ["Si", 0.1667, 1.0, 0.11], ["Si", 0.3333, 0.3333, 0.11], ["Si", 0.5, 0.6667, 0.11], ["Si", 0.5, 0.1667, 0.11], ["Si", 0.6667, 0.5, 0.11], ["Si", 0.8333, 0.8333, 0.11], ["Si", 0.6667, 1.0, 0.11], ["Si", 0.8333, 0.3333, 0.11], ["Si", 0.0, 0.6667, 0.11], ["Si", 0.0, 0.1667, 0.11], ["C", 0.1667, 0.6667, 0.1238], ["C", 0.3333, 0.0, 0.1238], ["C", 0.1667, 0.1667, 0.1238], ["C", 0.3333, 0.5, 0.1238], ["C", 0.5, 0.8333, 0.1238], ["C", 0.5, 0.3333, 0.1238], ["C", 0.6667, 0.6667, 0.1238], ["C", 0.8333, 0.0, 0.1238], ["C", 0.6667, 0.1667, 0.1238], ["C", 0.8333, 0.5, 0.1238], ["C", 0.0, 0.8333, 0.1238], ["C", 0.0, 0.3333, 0.1238], ["Si", 0.1667, 0.6667, 0.165], ["Si", 0.3333, 0.0, 0.165], ["Si", 0.1667, 0.1667, 0.165], ["Si", 0.3333, 0.5, 0.165], ["Si", 0.5, 0.8333, 0.165], ["Si", 0.5, 0.3333, 0.165], ["Si", 0.6667, 0.6667, 0.165], ["Si", 0.8333, 0.0, 0.165], ["Si", 0.6667, 0.1667, 0.165], ["Si", 0.8333, 0.5, 0.165], ["Si", 0.0, 0.8333, 0.165], ["Si", 0.0, 0.3333, 0.165], ["C", 1.0, 0.5, 0.1787], ["C", 0.1667, 0.8333, 0.1787], ["C", 0.0, 0.0, 0.1787], ["C", 0.1667, 0.3333, 0.1787], ["C", 0.3333, 0.6667, 0.1787], ["C", 0.3333, 0.1667, 0.1787], ["C", 0.5, 0.5, 0.1787], ["C", 0.6667, 0.8333, 0.1787], ["C", 0.5, 1.0, 0.1787], ["C", 0.6667, 0.3333, 0.1787], ["C", 0.8333, 0.6667, 0.1787], ["C", 0.8333, 0.1667, 0.1787], ["Si", 1.0, 0.5, 0.22], ["Si", 0.1667, 0.8333, 0.22], ["Si", 0.0, 0.0, 0.22], ["Si", 0.1667, 0.3333, 0.22], ["Si", 0.3333, 0.6667, 0.22], ["Si", 0.3333, 0.1667, 0.22], ["Si", 0.5, 0.5, 0.22], ["Si", 0.6667, 0.8333, 0.22], ["Si", 0.5, 1.0, 0.22], ["Si", 0.6667, 0.3333, 0.22], ["Si", 0.8333, 0.6667, 0.22], ["Si", 0.8333, 0.1667, 0.22], ["C", 0.1667, 0.6667, 0.2338], ["C", 0.3333, 0.0, 0.2338], ["C", 0.1667, 0.1667, 0.2338], ["C", 0.3333, 0.5, 0.2338], ["C", 0.5, 0.8333, 0.2338], ["C", 0.5, 0.3333, 0.2338], ["C", 0.6667, 0.6667, 0.2338], ["C", 0.8333, 0.0, 0.2338], ["C", 0.6667, 0.1667, 0.2338], ["C", 0.8333, 0.5, 0.2338], ["C", 0.0, 0.8333, 0.2338], ["C", 0.0, 0.3333, 0.2338], ["H", 0.1667, 0.6667, 0.2572], ["H", 0.3333, 0.0, 0.2572], ["H", 0.1667, 0.1667, 0.2572], ["H", 0.3333, 0.5, 0.2572], ["H", 0.5, 0.8333, 0.2572], ["H", 0.5, 0.3333, 0.2572], ["H", 0.6667, 0.6667, 0.2572], ["H", 0.8333, 0.0, 0.2572], ["H", 0.6667, 0.1667, 0.2572], ["H", 0.8333, 0.5, 0.2572], ["H", 0.0, 0.8333, 0.2572], ["H", 0.0, 0.3333, 0.2572], ["O", 0.654, 0.9558, 0.6883], ["Si", 0.6476, 0.0369, 0.7188], ["O", 0.1959, 0.2324, 0.7718], ["Ga", 0.8018, 0.9603, 0.6639], ["O", 0.0523, 0.4515, 0.8512], ["N", 0.8638, 0.8548, 0.8163], ["Si", 0.5222, 0.3527, 0.6479], ["Ga", 0.684, 0.6738, 0.8152], ["O", 0.8728, 0.4513, 0.6845], ["Ga", 0.8473, 0.0172, 0.8006], ["Si", 0.2505, 0.2008, 0.8027], ["N", 0.6727, 0.8468, 0.9598], ["Ga", 0.8419, 0.5384, 0.9411], ["Ga", 0.7565, 0.5999, 0.883], ["N", 0.9807, 0.4954, 0.9613], ["O", 0.0773, 0.7716, 0.7771], ["O", 0.8649, 0.4277, 0.7702], ["Ga", 0.989, 0.3397, 0.9473], ["Si", 0.5187, 0.1703, 0.809], ["Ga", 0.5893, 0.2851, 0.7089], ["N", 0.3756, 0.1927, 0.6362], ["O", 0.4126, 0.2305, 0.7986], ["O", 0.1607, 0.5288, 0.7958], ["Ga", 0.5382, 0.3664, 0.9374], ["O", 0.1603, 0.7919, 0.8344], ["Ga", 0.084, 0.0924, 0.704], ["O", 0.3572, 0.9138, 0.9143], ["N", 0.9496, 0.2131, 0.8037], ["O", 0.6579, 0.8521, 0.6358], ["Si", 0.1582, 0.1624, 0.9517], ["O", 0.2329, 0.2673, 0.7146], ["Si", 0.3623, 0.6586, 0.8881], ["O", 0.3922, 0.7687, 0.8607], ["Ga", 0.0424, 0.8448, 0.8089], ["O", 0.8431, 0.6774, 0.9649], ["O", 0.8477, 0.6433, 0.6344], ["O", 0.6531, 0.9185, 0.8032], ["O", 0.3254, 0.8651, 0.6797], ["O", 0.9573, 0.945, 0.6345], ["O", 0.2572, 0.3206, 0.8273], ["O", 0.4584, 0.0795, 0.8393], ["O", 0.4406, 0.66, 0.682], ["O", 0.8582, 0.8259, 0.6814], ["O", 0.4931, 0.7155, 0.9107], ["O", 0.6433, 0.052, 0.9215], ["Si", 0.4935, 0.0529, 0.9292], ["Si", 0.2241, 0.3402, 0.7444], ["Ga", 0.0223, 0.4771, 0.7108], ["O", 0.1417, 0.999, 0.6772], ["O", 0.1453, 0.1682, 0.9171], ["O", 0.8329, 0.1508, 0.9642], ["Si", 0.9983, 0.1576, 0.9008], ["O", 0.6252, 0.5553, 0.8497], ["Ga", 0.5862, 0.5315, 0.7475], ["O", 0.3125, 0.1866, 0.9646], ["O", 0.9012, 0.5789, 0.8188], ["O", 0.207, 0.9093, 0.7297], ["O", 0.9874, 0.4979, 0.6334], ["O", 0.925, 0.7104, 0.7279], ["O", 0.3287, 0.6712, 0.6331], ["O", 0.4792, 0.9799, 0.6354], ["Ga", 0.2544, 0.7559, 0.9387], ["Ga", 0.0225, 0.476, 0.8905], ["O", 0.9583, 0.1259, 0.6804], ["O", 0.6822, 0.7094, 0.7307], ["Si", 0.3475, 0.9544, 0.7103], ["O", 0.8644, 0.0179, 0.9174], ["O", 0.5318, 0.0705, 0.7841], ["O", 0.6973, 0.0016, 0.7504], ["O", 0.489, 0.4936, 0.963], ["Ga", 0.3303, 0.0235, 0.6568], ["O", 0.6657, 0.3559, 0.6322], ["Si", 0.7814, 0.4652, 0.7953], ["O", 0.4844, 0.0208, 0.9646], ["Si", 0.8466, 0.8011, 0.7189], ["O", 0.1758, 0.3556, 0.6351], ["N", 0.9924, 0.3084, 0.9086], ["O", 0.8945, 0.786, 0.8776], ["Si", 0.0156, 0.8591, 0.6592], ["N", 0.6587, 0.5462, 0.9187], ["O", 0.482, 0.6048, 0.8106], ["Ga", 0.3441, 0.8974, 0.8498], ["O", 0.4762, 0.9539, 0.7276], ["O", 0.8878, 0.5314, 0.9004], ["O", 0.6731, 0.3609, 0.9639], ["O", 0.0245, 0.0197, 0.9661], ["O", 0.1442, 0.3052, 0.9651], ["Ga", 0.0549, 0.2787, 0.8384], ["O", 0.4951, 0.4812, 0.6334], ["Ga", 0.354, 0.6107, 0.7833], ["Si", 0.5674, 0.9419, 0.7764], ["O", 0.8461, 0.1693, 0.6345], ["O", 0.4179, 0.7917, 0.7723], ["O", 0.5676, 0.3601, 0.7421], ["O", 0.4947, 0.1985, 0.9193], ["O", 0.57, 0.3958, 0.6806], ["O", 0.1457, 0.0421, 0.815], ["O", 0.697, 0.557, 0.785], ["O", 0.0228, 0.7184, 0.6725], ["Ga", 0.4225, 0.485, 0.8437], ["O", 0.1194, 0.6321, 0.733], ["O", 0.3754, 0.4955, 0.7532], ["O", 0.7091, 0.206, 0.7131], ["O", 0.1181, 0.439, 0.6816], ["N", 0.9933, 0.1237, 0.8648], ["O", 0.1642, 0.8243, 0.9631], ["Ga", 0.0816, 0.5962, 0.8242], ["O", 0.3269, 0.671, 0.9634], ["O", 0.0791, 0.3639, 0.742], ["O", 0.3285, 0.5046, 0.874], ["O", 0.9459, 0.9669, 0.7299], ["O", 0.1581, 0.8795, 0.6325], ["O", 0.6725, 0.3186, 0.8133], ["Ga", 0.001, 0.2854, 0.658], ["Si", 0.9176, 0.5639, 0.6574], ["Ga", 0.9219, 0.9328, 0.856], ["O", 0.4138, 0.1164, 0.6962], ["Ga", 0.5938, 0.6684, 0.9369], ["O", 0.2071, 0.6284, 0.9048], ["Si", 0.0802, 0.7536, 0.7426], ["Ga", 0.2959, 0.5259, 0.6613], ["Si", 0.7422, 0.0045, 0.9401], ["Ga", 0.4749, 0.8272, 0.6632], ["Ga", 0.9903, 0.3611, 0.7777]]}, "structure_after_r2scan": {"lattice_angstrom": [[9.228, 5.328, 0.0], [-9.228, 5.328, 0.0], [0.0, 0.0, 45.775]], "sites_fractional": [["Si", 0.9956, 0.4985, 0.5969], ["Si", 0.1647, 0.8377, 0.5978], ["Si", 0.9943, 0.9908, 0.5999], ["Si", 0.1682, 0.3363, 0.6001], ["Si", 0.3311, 0.668, 0.5982], ["Si", 0.3408, 0.1697, 0.5999], ["Si", 0.4985, 0.4988, 0.5977], ["Si", 0.6647, 0.8348, 0.6002], ["Si", 0.4973, 0.9963, 0.6004], ["Si", 0.6682, 0.3384, 0.5973], ["Si", 0.8327, 0.6644, 0.5968], ["Si", 0.8359, 0.1671, 0.6001], ["C", 0.1639, 0.668, 0.5853], ["C", 0.3344, 0.0007, 0.5851], ["C", 0.1656, 0.1646, 0.5882], ["C", 0.3323, 0.5005, 0.5852], ["C", 0.4997, 0.8332, 0.5852], ["C", 0.501, 0.335, 0.5836], ["C", 0.6661, 0.6681, 0.5859], ["C", 0.8328, 0.9994, 0.5859], ["C", 0.6669, 0.1671, 0.5872], ["C", 0.8323, 0.5, 0.5829], ["C", 0.9973, 0.8315, 0.5838], ["C", 0.001, 0.3332, 0.5853], ["Si", 0.1661, 0.6672, 0.5437], ["Si", 0.3339, 0.0003, 0.544], ["Si", 0.1661, 0.166, 0.5449], ["Si", 0.3329, 0.4997, 0.5438], ["Si", 0.5002, 0.8335, 0.544], ["Si", 0.5, 0.3333, 0.5432], ["Si", 0.6664, 0.6672, 0.544], ["Si", 0.8333, 0.9998, 0.5443], ["Si", 0.6664, 0.1663, 0.5445], ["Si", 0.8329, 0.5, 0.5426], ["Si", 0.9995, 0.8331, 0.5432], ["Si", 0.0002, 0.3329, 0.5439], ["C", 0.1667, 0.5, 0.53], ["C", 0.3333, 0.8333, 0.53], ["C", 0.1667, 1.0, 0.53], ["C", 0.3333, 0.3333, 0.53], ["C", 0.5, 0.6667, 0.53], ["C", 0.5, 0.1667, 0.53], ["C", 0.6667, 0.5, 0.53], ["C", 0.8333, 0.8333, 0.53], ["C", 0.6667, 1.0, 0.53], ["C", 0.8333, 0.3333, 0.53], ["C", 0.0, 0.6667, 0.53], ["C", 0.0, 0.1667, 0.53], ["Si", 0.1667, 0.5, 0.4887], ["Si", 0.3333, 0.8333, 0.4887], ["Si", 0.1667, 1.0, 0.4887], ["Si", 0.3333, 0.3333, 0.4887], ["Si", 0.5, 0.6667, 0.4887], ["Si", 0.5, 0.1667, 0.4887], ["Si", 0.6667, 0.5, 0.4887], ["Si", 0.8333, 0.8333, 0.4887], ["Si", 0.6667, 1.0, 0.4887], ["Si", 0.8333, 0.3333, 0.4887], ["Si", 0.0, 0.6667, 0.4887], ["Si", 0.0, 0.1667, 0.4887], ["C", 0.1667, 0.6667, 0.4749], ["C", 0.3333, 0.0, 0.4749], ["C", 0.1667, 0.1667, 0.4749], ["C", 0.3333, 0.5, 0.4749], ["C", 0.5, 0.8333, 0.4749], ["C", 0.5, 0.3333, 0.4749], ["C", 0.6667, 0.6667, 0.4749], ["C", 0.8333, 0.0, 0.4749], ["C", 0.6667, 0.1667, 0.4749], ["C", 0.8333, 0.5, 0.4749], ["C", 0.0, 0.8333, 0.4749], ["C", 0.0, 0.3333, 0.4749], ["Si", 0.1667, 0.6667, 0.4336], ["Si", 0.3333, 0.0, 0.4336], ["Si", 0.1667, 0.1667, 0.4336], ["Si", 0.3333, 0.5, 0.4336], ["Si", 0.5, 0.8333, 0.4336], ["Si", 0.5, 0.3333, 0.4336], ["Si", 0.6667, 0.6667, 0.4336], ["Si", 0.8333, 0.0, 0.4336], ["Si", 0.6667, 0.1667, 0.4336], ["Si", 0.8333, 0.5, 0.4336], ["Si", 0.0, 0.8333, 0.4336], ["Si", 0.0, 0.3333, 0.4336], ["C", 1.0, 0.5, 0.42], ["C", 0.1667, 0.8333, 0.42], ["C", 0.0, 0.0, 0.42], ["C", 0.1667, 0.3333, 0.42], ["C", 0.3333, 0.6667, 0.42], ["C", 0.3333, 0.1667, 0.42], ["C", 0.5, 0.5, 0.42], ["C", 0.6667, 0.8333, 0.42], ["C", 0.5, 1.0, 0.42], ["C", 0.6667, 0.3333, 0.42], ["C", 0.8333, 0.6667, 0.42], ["C", 0.8333, 0.1667, 0.42], ["Si", 1.0, 0.5, 0.3787], ["Si", 0.1667, 0.8333, 0.3787], ["Si", 0.0, 0.0, 0.3787], ["Si", 0.1667, 0.3333, 0.3787], ["Si", 0.3333, 0.6667, 0.3787], ["Si", 0.3333, 0.1667, 0.3787], ["Si", 0.5, 0.5, 0.3787], ["Si", 0.6667, 0.8333, 0.3787], ["Si", 0.5, 1.0, 0.3787], ["Si", 0.6667, 0.3333, 0.3787], ["Si", 0.8333, 0.6667, 0.3787], ["Si", 0.8333, 0.1667, 0.3787], ["C", 0.1667, 0.6667, 0.3649], ["C", 0.3333, 0.0, 0.3649], ["C", 0.1667, 0.1667, 0.3649], ["C", 0.3333, 0.5, 0.3649], ["C", 0.5, 0.8333, 0.3649], ["C", 0.5, 0.3333, 0.3649], ["C", 0.6667, 0.6667, 0.3649], ["C", 0.8333, 0.0, 0.3649], ["C", 0.6667, 0.1667, 0.3649], ["C", 0.8333, 0.5, 0.3649], ["C", 0.0, 0.8333, 0.3649], ["C", 0.0, 0.3333, 0.3649], ["H", 0.1667, 0.6667, 0.3415], ["H", 0.3333, 0.0, 0.3415], ["H", 0.1667, 0.1667, 0.3415], ["H", 0.3333, 0.5, 0.3415], ["H", 0.5, 0.8333, 0.3415], ["H", 0.5, 0.3333, 0.3415], ["H", 0.6667, 0.6667, 0.3415], ["H", 0.8333, 0.0, 0.3415], ["H", 0.6667, 0.1667, 0.3415], ["H", 0.8333, 0.5, 0.3415], ["H", 0.0, 0.8333, 0.3415], ["H", 0.0, 0.3333, 0.3415], ["Si", 0.998, 0.5009, 0.999], ["Si", 0.1668, 0.8285, 0.9975], ["Si", 0.0032, 0.9984, 0.0019], ["Si", 0.166, 0.3313, 0.0024], ["Si", 0.3328, 0.6673, 0.9987], ["Si", 0.3334, 0.1681, 0.0016], ["Si", 0.5006, 0.4982, 0.9993], ["Si", 0.6687, 0.8334, 0.9981], ["Si", 0.4964, 0.0004, 0.9989], ["Si", 0.6702, 0.3364, 0.0002], ["Si", 0.8357, 0.6677, 0.0001], ["Si", 0.8315, 0.1601, 0.0011], ["C", 0.1662, 0.6649, 0.0134], ["C", 0.3309, 0.9991, 0.0128], ["C", 0.1678, 0.1672, 0.0156], ["C", 0.334, 0.4998, 0.0128], ["C", 0.5011, 0.835, 0.0124], ["C", 0.5013, 0.3329, 0.0137], ["C", 0.666, 0.6663, 0.0129], ["C", 0.8343, 0.9973, 0.0141], ["C", 0.6664, 0.1657, 0.0127], ["C", 0.8343, 0.5009, 0.0143], ["C", 0.003, 0.8325, 0.0136], ["C", 0.9981, 0.3317, 0.0132], ["Si", 0.1663, 0.6666, 0.0544], ["Si", 0.3323, 0.9991, 0.0545], ["Si", 0.167, 0.1666, 0.056], ["Si", 0.3337, 0.5004, 0.0547], ["Si", 0.5002, 0.8337, 0.0541], ["Si", 0.5005, 0.3336, 0.055], ["Si", 0.6663, 0.6667, 0.0544], ["Si", 0.8329, 0.9989, 0.0551], ["Si", 0.6663, 0.1662, 0.0547], ["Si", 0.8338, 0.5005, 0.055], ["Si", 0.0009, 0.8328, 0.0548], ["Si", 0.9994, 0.3334, 0.055], ["C", 0.1667, 0.5, 0.0686], ["C", 0.3333, 0.8333, 0.0686], ["C", 0.1667, 1.0, 0.0686], ["C", 0.3333, 0.3333, 0.0686], ["C", 0.5, 0.6667, 0.0686], ["C", 0.5, 0.1667, 0.0686], ["C", 0.6667, 0.5, 0.0686], ["C", 0.8333, 0.8333, 0.0686], ["C", 0.6667, 1.0, 0.0686], ["C", 0.8333, 0.3333, 0.0686], ["C", 0.0, 0.6667, 0.0686], ["C", 0.0, 0.1667, 0.0686], ["Si", 0.1667, 0.5, 0.11], ["Si", 0.3333, 0.8333, 0.11], ["Si", 0.1667, 1.0, 0.11], ["Si", 0.3333, 0.3333, 0.11], ["Si", 0.5, 0.6667, 0.11], ["Si", 0.5, 0.1667, 0.11], ["Si", 0.6667, 0.5, 0.11], ["Si", 0.8333, 0.8333, 0.11], ["Si", 0.6667, 1.0, 0.11], ["Si", 0.8333, 0.3333, 0.11], ["Si", 0.0, 0.6667, 0.11], ["Si", 0.0, 0.1667, 0.11], ["C", 0.1667, 0.6667, 0.1238], ["C", 0.3333, 0.0, 0.1238], ["C", 0.1667, 0.1667, 0.1238], ["C", 0.3333, 0.5, 0.1238], ["C", 0.5, 0.8333, 0.1238], ["C", 0.5, 0.3333, 0.1238], ["C", 0.6667, 0.6667, 0.1238], ["C", 0.8333, 0.0, 0.1238], ["C", 0.6667, 0.1667, 0.1238], ["C", 0.8333, 0.5, 0.1238], ["C", 0.0, 0.8333, 0.1238], ["C", 0.0, 0.3333, 0.1238], ["Si", 0.1667, 0.6667, 0.165], ["Si", 0.3333, 0.0, 0.165], ["Si", 0.1667, 0.1667, 0.165], ["Si", 0.3333, 0.5, 0.165], ["Si", 0.5, 0.8333, 0.165], ["Si", 0.5, 0.3333, 0.165], ["Si", 0.6667, 0.6667, 0.165], ["Si", 0.8333, 0.0, 0.165], ["Si", 0.6667, 0.1667, 0.165], ["Si", 0.8333, 0.5, 0.165], ["Si", 0.0, 0.8333, 0.165], ["Si", 0.0, 0.3333, 0.165], ["C", 1.0, 0.5, 0.1787], ["C", 0.1667, 0.8333, 0.1787], ["C", 0.0, 0.0, 0.1787], ["C", 0.1667, 0.3333, 0.1787], ["C", 0.3333, 0.6667, 0.1787], ["C", 0.3333, 0.1667, 0.1787], ["C", 0.5, 0.5, 0.1787], ["C", 0.6667, 0.8333, 0.1787], ["C", 0.5, 1.0, 0.1787], ["C", 0.6667, 0.3333, 0.1787], ["C", 0.8333, 0.6667, 0.1787], ["C", 0.8333, 0.1667, 0.1787], ["Si", 1.0, 0.5, 0.22], ["Si", 0.1667, 0.8333, 0.22], ["Si", 0.0, 0.0, 0.22], ["Si", 0.1667, 0.3333, 0.22], ["Si", 0.3333, 0.6667, 0.22], ["Si", 0.3333, 0.1667, 0.22], ["Si", 0.5, 0.5, 0.22], ["Si", 0.6667, 0.8333, 0.22], ["Si", 0.5, 1.0, 0.22], ["Si", 0.6667, 0.3333, 0.22], ["Si", 0.8333, 0.6667, 0.22], ["Si", 0.8333, 0.1667, 0.22], ["C", 0.1667, 0.6667, 0.2338], ["C", 0.3333, 0.0, 0.2338], ["C", 0.1667, 0.1667, 0.2338], ["C", 0.3333, 0.5, 0.2338], ["C", 0.5, 0.8333, 0.2338], ["C", 0.5, 0.3333, 0.2338], ["C", 0.6667, 0.6667, 0.2338], ["C", 0.8333, 0.0, 0.2338], ["C", 0.6667, 0.1667, 0.2338], ["C", 0.8333, 0.5, 0.2338], ["C", 0.0, 0.8333, 0.2338], ["C", 0.0, 0.3333, 0.2338], ["H", 0.1667, 0.6667, 0.2572], ["H", 0.3333, 0.0, 0.2572], ["H", 0.1667, 0.1667, 0.2572], ["H", 0.3333, 0.5, 0.2572], ["H", 0.5, 0.8333, 0.2572], ["H", 0.5, 0.3333, 0.2572], ["H", 0.6667, 0.6667, 0.2572], ["H", 0.8333, 0.0, 0.2572], ["H", 0.6667, 0.1667, 0.2572], ["H", 0.8333, 0.5, 0.2572], ["H", 0.0, 0.8333, 0.2572], ["H", 0.0, 0.3333, 0.2572], ["O", 0.6635, 0.9362, 0.6884], ["Si", 0.665, 0.0295, 0.718], ["O", 0.2557, 0.2073, 0.774], ["Ga", 0.814, 0.9497, 0.6642], ["O", 0.0921, 0.4388, 0.8521], ["N", 0.9104, 0.8419, 0.8201], ["Si", 0.5163, 0.3534, 0.6489], ["Ga", 0.7232, 0.6697, 0.8159], ["O", 0.8293, 0.4437, 0.6833], ["Ga", 0.906, 0.0052, 0.8013], ["Si", 0.3007, 0.1833, 0.8063], ["N", 0.6864, 0.8427, 0.9606], ["Ga", 0.8511, 0.5333, 0.941], ["Ga", 0.7847, 0.5907, 0.8838], ["N", 0.9857, 0.4902, 0.9613], ["O", 0.1067, 0.7626, 0.7793], ["O", 0.905, 0.4133, 0.7752], ["Ga", 0.9924, 0.3339, 0.9471], ["Si", 0.5694, 0.1511, 0.8164], ["Ga", 0.6236, 0.2897, 0.7052], ["N", 0.3842, 0.1884, 0.6363], ["O", 0.4608, 0.2056, 0.8045], ["O", 0.207, 0.5246, 0.7979], ["Ga", 0.5461, 0.3557, 0.9377], ["O", 0.2027, 0.7832, 0.8394], ["Ga", 0.1019, 0.0856, 0.7052], ["O", 0.3677, 0.9036, 0.9102], ["N", 0.9968, 0.1998, 0.8045], ["O", 0.6612, 0.8452, 0.6362], ["Si", 0.1659, 0.1613, 0.9524], ["O", 0.2642, 0.2453, 0.7168], ["Si", 0.3864, 0.6347, 0.89], ["O", 0.4173, 0.7434, 0.8626], ["Ga", 0.0868, 0.8315, 0.8139], ["O", 0.843, 0.6705, 0.965], ["O", 0.8458, 0.6557, 0.6332], ["O", 0.7131, 0.8854, 0.7976], ["O", 0.3328, 0.8557, 0.6811], ["O", 0.9639, 0.9429, 0.6356], ["O", 0.302, 0.3068, 0.8294], ["O", 0.5068, 0.0625, 0.847], ["O", 0.4335, 0.6474, 0.6821], ["O", 0.8705, 0.8146, 0.6827], ["O", 0.5151, 0.7004, 0.9131], ["O", 0.6488, 0.0394, 0.9213], ["Si", 0.5004, 0.043, 0.9281], ["Si", 0.2701, 0.3185, 0.748], ["Ga", 0.0175, 0.5499, 0.7006], ["O", 0.1486, 0.9788, 0.6783], ["O", 0.1565, 0.1638, 0.918], ["O", 0.8358, 0.1456, 0.964], ["Si", 0.0092, 0.1486, 0.9013], ["O", 0.6629, 0.5485, 0.8508], ["Ga", 0.6249, 0.5153, 0.7509], ["O", 0.3205, 0.1867, 0.9651], ["O", 0.9471, 0.5711, 0.8228], ["O", 0.2332, 0.9109, 0.7321], ["O", 0.9642, 0.4823, 0.6322], ["O", 0.9563, 0.7085, 0.7281], ["O", 0.3264, 0.6719, 0.6335], ["O", 0.4821, 0.9769, 0.6361], ["Ga", 0.2596, 0.7438, 0.9377], ["Ga", 0.0423, 0.4647, 0.8896], ["O", 0.973, 0.1174, 0.6816], ["O", 0.7108, 0.6963, 0.7345], ["Si", 0.3686, 0.9541, 0.711], ["O", 0.8735, 0.0106, 0.9178], ["O", 0.59, 0.0509, 0.7925], ["O", 0.7256, 0.0017, 0.7485], ["O", 0.5031, 0.4908, 0.9631], ["Ga", 0.3391, 0.0194, 0.6581], ["O", 0.6776, 0.3787, 0.6335], ["Si", 0.8239, 0.4515, 0.8004], ["O", 0.4829, 0.0068, 0.9633], ["Si", 0.8685, 0.7937, 0.7205], ["O", 0.1707, 0.3541, 0.6367], ["N", 0.9972, 0.2962, 0.9089], ["O", 0.9111, 0.7836, 0.8843], ["Si", 0.021, 0.8433, 0.6591], ["N", 0.6803, 0.5325, 0.9194], ["O", 0.5199, 0.5969, 0.8126], ["Ga", 0.3777, 0.8879, 0.8613], ["O", 0.4965, 0.953, 0.7283], ["O", 0.9147, 0.5279, 0.8999], ["O", 0.6755, 0.3484, 0.9645], ["O", 0.0322, 0.0183, 0.9665], ["O", 0.1486, 0.3024, 0.9654], ["Ga", 0.098, 0.2672, 0.8394], ["O", 0.4925, 0.4793, 0.6333], ["Ga", 0.3959, 0.5993, 0.7837], ["Si", 0.6151, 0.9277, 0.7769], ["O", 0.8491, 0.1632, 0.6359], ["O", 0.4634, 0.7811, 0.7722], ["O", 0.6195, 0.3543, 0.741], ["O", 0.4981, 0.1869, 0.9191], ["O", 0.5572, 0.388, 0.6818], ["O", 0.1895, 0.0292, 0.82], ["O", 0.7357, 0.5389, 0.7885], ["O", 0.0107, 0.6834, 0.6702], ["Ga", 0.4609, 0.4761, 0.8453], ["O", 0.1349, 0.6263, 0.7314], ["O", 0.4238, 0.4755, 0.7565], ["O", 0.7294, 0.1936, 0.708], ["O", 0.0946, 0.4475, 0.681], ["N", 0.017, 0.1128, 0.8661], ["O", 0.1731, 0.8189, 0.9619], ["Ga", 0.1312, 0.591, 0.8265], ["O", 0.3327, 0.6668, 0.9635], ["O", 0.1396, 0.3526, 0.7478], ["O", 0.362, 0.4829, 0.8767], ["O", 0.9674, 0.9586, 0.7315], ["O", 0.1574, 0.8669, 0.6331], ["O", 0.7196, 0.3064, 0.8197], ["Ga", 0.9963, 0.2752, 0.6613], ["Si", 0.8704, 0.5345, 0.6524], ["Ga", 0.9539, 0.9219, 0.859], ["O", 0.4355, 0.112, 0.6952], ["Ga", 0.6257, 0.6631, 0.9385], ["O", 0.2294, 0.6105, 0.9056], ["Si", 0.1109, 0.7535, 0.745], ["Ga", 0.2764, 0.5274, 0.6625], ["Si", 0.7511, 0.9968, 0.9403], ["Ga", 0.4837, 0.8202, 0.6635], ["Ga", 0.0365, 0.3521, 0.7789]]}, "definitions": "The barrier for holes is the channel's valence edge less the insulator's, and that for electrons is the insulator's conduction edge less the channel's. By our own rule, the glass's valence edge passes over one filled level for every 20 anions, which in oxides usually puts it 0.2 to 0.7 eV under the highest, and with nitrogen can put it further. Its conduction edge passes over up to as many empty levels that are spread over fewer than ten atoms.", "run_times": ["r²SCAN and HSE06 on the channel's crystal (8 atoms): 8 s on 16 vCPUs (Intel Xeon).", "melt, quench and vibrations of the glass with PET-MAD, 6 runs (118 atoms): 1,770 to 1,941 s each on 4 vCPUs (Intel Xeon).", "r²SCAN relaxation of the glass in the DFT code, 6 runs (118 atoms): 139 to 835 s each on 16 vCPUs (AMD EPYC).", "levels of the glass in the DFT code, once with HSE06 and twice with dielectric-dependent PBE0, 6 runs (118 atoms): 294 to 612 s each on 16 vCPUs (AMD EPYC).", "melt and quench of the insulator on the channel with PET-MAD, 10 runs (292 atoms): 551 to 3,168 s each on 16 vCPUs (AMD EPYC, Intel Xeon).", "r²SCAN relaxation of the stack in the DFT code, 10 runs (388 atoms): 219 to 612 s each on 16 vCPUs (Intel Xeon)."]}